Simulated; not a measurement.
{"formula": "LaS", "space_group": "Fm-3m", "property": "the optical frequencies, with the atoms that move in each", "method": {"name": "lattice dynamics at Γ, starting from the crystal as relaxed in r²SCAN+D3", "program": "our DFT code", "run_in": "r²SCAN+D3", "as_run": ["Our DFT code calculated the vibrations at Γ by perturbation theory in r²SCAN+D3, for the relaxed crystal."], "in_general": "The harmonic frequencies at the zone centre of the primitive cell are calculated in the ground state's own method and magnetic order, for a metal or an insulator. They leave out the longitudinal shift, anharmonicity and the rest of the zone, so they can't show that a crystal is stable. Against 15 or more crystals' measurements, r²SCAN's and HSE06's highest frequency was typically 2 or 3% off, more if soft. Our DFT code gives the force constants, or VASP the forces on displaced atoms, from which our own scripts take them. The scripts impose the crystal's symmetry and the acoustic sum rule, and find the modes."}, "notes": ["Our DFT code calculated the vibrations at Γ by perturbation theory in r²SCAN+D3, for the relaxed crystal."], "structure": {"cell": {"a": 5.859}, "sites": [["La", "4a", 0, 0, 0], ["S", "4b", 0.5, 0.5, 0.5]], "relaxed_in": "r²SCAN+D3", "starting_structure": "a measured one from the Crystallography Open Database"}, "values": {"lowest_optical_vibration_at_Γ_in_cm⁻¹": 265, "highest_vibration_at_Γ_without_the_longitudinal_shift_in_cm⁻¹": 265}, "notes_on_the_results": {"notes": ["Optical vibrations at Γ in cm⁻¹: 265 (×3). Its kinetic energy is 81% S and 19% La.", "Each element's frequency in cm⁻¹, if one of its atoms moved in every primitive cell, all in step, with the other atoms held, as a root mean square over sites and directions: La 115 and S 239. The root mean square of all the frequencies at Γ, with the three acoustic ones as zero, is 187 cm⁻¹."]}, "run_times": {"this_calculation": ["Our DFT code, r²SCAN+D3 DFPT Γ-point phonons with their ground state (2 atoms, 16×16×16 k-mesh): 15 s on 16 vCPUs (Intel Xeon)."]}}